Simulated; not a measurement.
{"formula": "BiCdO2Br", "space_group": "P2_1/m", "property": "Bader charges", "method": {"name": "r²SCAN+rVV10, with Bader's analysis of the density", "program": "our DFT code", "known_error": "In our tests on over 100 crystals, our DFT code's and VASP's mean charges of an element differed by 0.01 e in the median, and by about 0.3 e at most, in perchlorates, where our DFT code's match a calculation with all the electrons."}, "notes": ["A Bader charge is not an oxidation state: in a salt it's usually smaller, and in an alloy it also counts how the atoms share the space.", "Our own script averages the atoms' charges, and gives any maximum of the density on a bond between two like atoms of a non-metal or metalloid to those atoms.", "The values leave out spin–orbit coupling.", "The remaining notes are on the crystal's structure and ground state.", "Without spin–orbit coupling, a wide gap in r²SCAN+rVV10 of an oxide of Bi is typically within about 10% of the measured edge of absorption.", "With spin–orbit coupling a gap in r²SCAN+rVV10 is usually too narrow, so it needn't be nearer the real one than the gap without."], "values": {"mean_charges_e": {"Bi": 1.84, "Cd": 1.26, "O": -1.23, "Br": -0.65}, "mean_basin_volumes_Å3": {"Bi": 21.7, "Cd": 15.9, "O": 13.7, "Br": 33.6}}, "structure": {"cell": {"a": 6.345, "b": 4.146, "c": 7.653, "beta": 101.57}, "sites": [["Bi", "2e", 0.1817, 0.25, 0.4047], ["Cd", "2e", 0.153, 0.25, 0.9067], ["O", "2e", 0.9609, 0.25, 0.5948], ["O", "2e", 0.9876, 0.25, 0.1448], ["Br", "2e", 0.5383, 0.25, 0.8089]], "relaxed_in": "r²SCAN+rVV10", "starting_structure": "a calculated one from the Open Quantum Materials Database"}, "ground_state": {"method": "r²SCAN+rVV10", "program": "our DFT code", "energy_above_hull_meV_per_atom": 0, "magnetic_order": "none"}, "notes_on_the_results": {"notes": ["The remaining notes are on the crystal's structure and ground state.", "An estimate puts this formula's other structure higher. It rests on a stored DFT result in our DFT code's r²SCAN, shifted by a fit to the scale of our DFT code's r²SCAN+rVV10. Only the shift depends on a structure that a learned potential relaxed."]}, "run_times": {"this_property": ["Our DFT code, r²SCAN+rVV10 single point with Bader charges (10 atoms, 180 k-points): 36 s on 4 vCPUs (Intel Xeon)."]}}